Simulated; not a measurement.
{"conductor": "ZrN (rock salt)", "space_group": "Fm-3m (225)", "shape": "a free-standing (111) film with both faces ending in Zr", "atoms_in_the_bare_cut's_repeat": "Zr2N", "nominal_thickness_nm_at_r²SCAN's_lattice": 0.4, "series": ["The (111) films of ZrN (rock salt) with both faces ending in Zr"], "about": "The ballistic conductance counts the channels that are open along the current, with the atoms at rest. It's the most that this perfect periodic structure could pass, with ideal contacts, and isn't a resistivity: a real line conducts far less once it's longer than a mean free path, and roughness can scatter its surface's states most.", "method": "Plane-wave PAW DFT in VASP, in r²SCAN, PBEsol and RPBE, at 450 eV, with the datasets N and Zr_sv, about 15 Å of vacuum and no dipole correction. The structure is r²SCAN's, and in PBEsol and RPBE it's scaled evenly to that method's own bulk volume, without being relaxed again. The self-consistent run, which gives the work function, has a Gaussian smearing of 0.06 eV, and k-points that span 60 Å or more. In its fixed potential we took the bands and their slopes at 716 k-points in r²SCAN, on a mesh that is 3 times as fine near the Fermi level. Our own script then continued each level linearly across its cell of that mesh, found the chemical potential at 300 K, and averaged the number of open channels over the electrons' energies. The bulk's values are calculated likewise, along the same direction. The nominal thickness is that of a layer that holds the conductor's atoms at the bulk's mean volume for an atom. The excess energy is at 0 K, over as much of the bulk crystal as its atoms make, with the rest as Zr metal. That is a lower bound, as the conductor may form a richer compound before it can stand beside that element. 1 fΩ m² is 10⁻¹⁵ Ω m², and one quantum is 77.5 µS.", "structure_found_by": "It's a flat cut through the crystal. It keeps r²SCAN's bulk lattice along its plane, in the shortest repeat. PBEsol relaxed all its atoms, both as cut and from a shaken start with no symmetry. The shaken one ended no lower, to within 4 meV, so r²SCAN then relaxed the other. Longer repeats and other packings weren't searched, so it needn't be the lowest form, and a real film might reconstruct or break up. r²SCAN's relaxation has 0.1 eV of smearing, and k-points that span 40 Å or more. With those it also tried a start with parallel moments and one with mixed signs. The cell is 0.112 eV lower with moments, so it was relaxed again with them, and the other methods start from those. Each method's final run also started from larger moments, whose state is taken, with no further relaxation, if it's over 3 meV lower. Another magnetic order may be lower still.", "tests": "Our sums gave free electrons' exact conductance within 1% in one, two and three dimensions, but they can miscount at a node or a small gap, usually upwards, unless the mesh there is very fine. Several metals' bulk conductances are within about 1% of those that a second code, our DFT code, gave by another method, and CoSi's and CuAl2's within 3%. A finer mesh moved most tested bulks' by at most about 1%. In seven films, of Cu, Ru, Mo, NiAl, MoP, CoSi and NbAs, a cutoff of 600 eV, 5 Å more vacuum, denser k-points or a finer mesh for the bands moved r²SCAN's conductance by at most 1.1%, its excess energy by 0.4% and its work function by 0.03 eV (0.7%). ", "lab_check": "The conductance hasn't been checked against measurements. The work functions missed our check, on 24 clean faces of ten elements, in films of 1.5 nm or more, against Derry, Kern and Worth's recommended values (as arXiv:1902.07811 quotes them). On average r²SCAN's were 0.28 eV (5.9%) off, PBEsol's 0.20 eV (4.2%) and RPBE's 0.41 eV (8.7%), mostly too low, where our mark was 5%. Their changes between faces were 38 to 43% off, against a mark of 35%, though about 89% had the right sign.", "doubts": ["Some of these results are doubtful; see the notes after them."], "results": {"r²SCAN": {"ballistic_conductance_along": {"[10-1]": {"in_quanta_of_2e2_over_h_per_nm_of_width": 5.44, "per_area_of_the_cross_section_per_fOhm_m2": 1.06, "the_bulk's_per_fOhm_m2": 1.13, "over_the_bulk's": 0.941, "quanta_with_the_chemical_potential_shifted_by_eV": {"-0.2": 4.92, "-0.1": 5.22, "+0.1": 5.89, "+0.2": 6.29}, "percent_in_the_up_spin": 31, "conductivity_over_the_bulk's_if_all_states_had_one_lifetime": 0.499}, "[1-21]": {"in_quanta_of_2e2_over_h_per_nm_of_width": 5.47, "per_area_of_the_cross_section_per_fOhm_m2": 1.07, "the_bulk's_per_fOhm_m2": 1.13, "over_the_bulk's": 0.943, "quanta_with_the_chemical_potential_shifted_by_eV": {"-0.2": 4.9, "-0.1": 5.23, "+0.1": 5.94, "+0.2": 6.34}, "percent_in_the_up_spin": 31, "conductivity_over_the_bulk's_if_all_states_had_one_lifetime": 0.499}}, "density_of_states_at_the_chemical_potential_per_eV_and_atom_of_the_conductor": 0.592, "the_bulk's_density_of_states": 0.323, "work_function_eV": 4.37, "excess_energy_eV_per_atom": 0.682, "excess_energy_per_nominal_surface_J_m2": 1.8, "moments_in_the_atoms'_spheres_muB": {"least": 0.0, "most": 0.23, "sum": 0.46}}, "PBEsol": {"lengths_scaled_by": 0.9931, "ballistic_conductance_along": {"[10-1]": {"in_quanta_of_2e2_over_h_per_nm_of_width": 6.47, "per_area_of_the_cross_section_per_fOhm_m2": 1.27, "the_bulk's_per_fOhm_m2": 1.14, "over_the_bulk's": 1.11, "quanta_with_the_chemical_potential_shifted_by_eV": {"-0.2": 7.52, "-0.1": 7.06, "+0.1": 6.56, "+0.2": 6.51}, "percent_in_the_up_spin": 37, "conductivity_over_the_bulk's_if_all_states_had_one_lifetime": 0.476}, "[1-21]": {"in_quanta_of_2e2_over_h_per_nm_of_width": 6.55, "per_area_of_the_cross_section_per_fOhm_m2": 1.29, "the_bulk's_per_fOhm_m2": 1.15, "over_the_bulk's": 1.12, "quanta_with_the_chemical_potential_shifted_by_eV": {"-0.2": 7.6, "-0.1": 7.17, "+0.1": 6.63, "+0.2": 6.56}, "percent_in_the_up_spin": 37, "conductivity_over_the_bulk's_if_all_states_had_one_lifetime": 0.476}}, "density_of_states_at_the_chemical_potential_per_eV_and_atom_of_the_conductor": 0.974, "the_bulk's_density_of_states": 0.324, "work_function_eV": 4.45, "excess_energy_eV_per_atom": 0.7, "excess_energy_per_nominal_surface_J_m2": 1.88, "moments_in_the_atoms'_spheres_muB": {"least": -0.01, "most": 0.19, "sum": 0.37}}, "RPBE": {"lengths_scaled_by": 1.0071, "ballistic_conductance_along": {"[10-1]": {"in_quanta_of_2e2_over_h_per_nm_of_width": 5.4, "per_area_of_the_cross_section_per_fOhm_m2": 1.05, "the_bulk's_per_fOhm_m2": 1.11, "over_the_bulk's": 0.941, "quanta_with_the_chemical_potential_shifted_by_eV": {"-0.2": 6.18, "-0.1": 5.63, "+0.1": 5.76, "+0.2": 6.31}, "percent_in_the_up_spin": 26, "conductivity_over_the_bulk's_if_all_states_had_one_lifetime": 0.462}, "[1-21]": {"in_quanta_of_2e2_over_h_per_nm_of_width": 5.44, "per_area_of_the_cross_section_per_fOhm_m2": 1.06, "the_bulk's_per_fOhm_m2": 1.12, "over_the_bulk's": 0.944, "quanta_with_the_chemical_potential_shifted_by_eV": {"-0.2": 6.21, "-0.1": 5.67, "+0.1": 5.82, "+0.2": 6.36}, "percent_in_the_up_spin": 26, "conductivity_over_the_bulk's_if_all_states_had_one_lifetime": 0.462}}, "density_of_states_at_the_chemical_potential_per_eV_and_atom_of_the_conductor": 0.707, "the_bulk's_density_of_states": 0.344, "work_function_eV": 4.21, "excess_energy_eV_per_atom": 0.611, "excess_energy_per_nominal_surface_J_m2": 1.59, "moments_in_the_atoms'_spheres_muB": {"least": -0.01, "most": 0.21, "sum": 0.41}}, "PBEsol+SOC": {"no_result": "It's magnetic in PBEsol, and we added spin–orbit coupling only where there are no moments."}}, "agreement_on_the_conductance_per_area": {"[10-1]": {"range_across_methods_as_percent_of_their_mean": 20, "it_is": "above the bulk's in some methods, and below it in others"}, "[1-21]": {"range_across_methods_as_percent_of_their_mean": 20, "it_is": "above the bulk's in some methods, and below it in others"}}, "inside_the_film": {"about": "In r²SCAN. The shares of the conductance along [10-1] weigh each state by its projections on the atoms' spheres, which favour d orbitals.", "layers": 3, "spacings_of_the_top_layers_in_the_bulk_and_here_A": [[1.323, 1.241], [1.323, 1.241]], "percent_of_the_conductance_by_layer_from_the_top": [["Zr", 47.0], ["N", 6.1], ["Zr", 47.0]]}, "structure_in_r²SCAN": {"repeat_A": [[3.2402, 0.0, 0.0], [1.6201, 2.8061, 0.0]], "currents'_directions": {"[10-1]": [1.0, 0.0, 0.0], "[1-21]": [0.0, -1.0, 0.0]}, "atoms_A": [["Zr", 1.62, 0.935, 7.559], ["N", 3.24, 1.871, 8.8], ["Zr", 0.0, 0.0, 10.041]], "their_moments_muB": [0.23, 0.0, 0.23]}, "notes_on_the_results": {"doubts": ["It has moments in r²SCAN, unlike the bulk in these runs. r²SCAN tends to overestimate a metal's moments, so they may be too large or spurious."]}, "run_times": ["r²SCAN relaxation of a bulk crystal, in VASP, 4 runs (2 atoms): 19 to 87 s each on 16 vCPUs (AMD EPYC, Intel Xeon).", "r²SCAN bands of a bulk crystal, in VASP (2 atoms): 324 s on 16 vCPUs (Intel Xeon).", "PBEsol relaxation of a bulk crystal, in VASP, 4 runs (2 atoms): 14 to 51 s each on 16 vCPUs (AMD EPYC).", "PBEsol bands of a bulk crystal, in VASP (2 atoms): 155 s on 16 vCPUs (AMD EPYC).", "RPBE relaxation of a bulk crystal, in VASP, 4 runs (2 atoms): 8 to 26 s each on 16 vCPUs (AMD EPYC, Intel Xeon).", "RPBE bands of a bulk crystal, in VASP (2 atoms): 183 s on 16 vCPUs (Intel Xeon).", "PBEsol bands with spin–orbit coupling of a bulk crystal, in VASP (2 atoms): 1,030 s on 16 vCPUs (AMD EPYC).", "PBEsol relaxation of a film, in VASP, 2 runs (3 atoms): 21 to 95 s each on 16 vCPUs (AMD EPYC, Intel Xeon).", "r²SCAN relaxation of a film, in VASP, 2 runs (3 atoms): 59 to 128 s each on 16 vCPUs (AMD EPYC).", "r²SCAN single point of a film, in VASP, 3 runs (3 atoms): 69 to 1,115 s each on 16 vCPUs (AMD EPYC).", "r²SCAN bands of a film, in VASP (3 atoms): 1,102 s on 16 vCPUs (AMD EPYC).", "r²SCAN single point of a bulk crystal, in VASP, 2 runs (2 atoms): 43 to 68 s each on 16 vCPUs (AMD EPYC, Intel Xeon).", "PBEsol bands of a film, in VASP (3 atoms): 640 s on 16 vCPUs (AMD EPYC).", "PBEsol single point of a film, in VASP (3 atoms): 227 s on 16 vCPUs (AMD EPYC).", "PBEsol single point of a bulk crystal, in VASP, 2 runs (2 atoms): 20 to 43 s each on 16 vCPUs (AMD EPYC).", "RPBE bands of a film, in VASP (3 atoms): 802 s on 16 vCPUs (Intel Xeon).", "RPBE single point of a film, in VASP (3 atoms): 160 s on 16 vCPUs (AMD EPYC).", "RPBE single point of a bulk crystal, in VASP, 2 runs (2 atoms): 32 to 54 s each on 16 vCPUs (AMD EPYC)."]}